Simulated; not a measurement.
{"molecule": "TiCl3(NHMe)", "what": "The cross section and rate for the ionisation of trichloro(methylamido)titanium by electrons, with its polarisability, in the gas", "formula": "CH4Cl3NTi", "ligands": {"NHMe": "methylamido"}, "about": "Each species is calculated as one molecule in vacuum, in its lowest form found. Molecules are chosen to fill series, and some have never been made.", "series": ["The ions of MCl3(NHMe), in the gas", "The ions of Ti(NHMe)X3, in the gas", "The ions of TiCl3X, in the gas", "The ions of TiCl₄₋ₙ(NHMe)ₙ, in the gas"], "method": {"structure": "The lowest form found of the neutral, a singlet, from starts that the learned potential OrbMol-v2 proposed. It was relaxed in ωB97X-D3(BJ), in PySCF.", "cross_section": "The binary-encounter-Bethe (BEB) model of Kim and Rudd (Phys. Rev. A 50, 3954), a formula with no fitted constant, on the binding and kinetic energies of Hartree–Fock orbitals from PySCF 2.15.1. Those are in def2-TZVP. The level with the largest share (96%) of the orbital that ωB97X-D3(BJ)'s ion lacks is moved to ωB97M-V's vertical ionisation energy, as is any that lies above that, and the others keep Hartree–Fock's energies, which are often too deep. The rates depend strongly on those levels, so they're rougher than the peak. It's the total over all the ions that a collision gives, but leaves out excitation followed by autoionisation. Orbitals of like energies are listed together. Atoms beyond Ne have that basis uncontracted, and SBKJC core potentials, after Huo and Kim (Chem. Phys. Lett. 319, 576). Ionisation from those cores is left out.", "on_G₀W₀'s_levels": "The same sum, on ωB97X-D3(BJ)'s orbitals in that basis, with their binding energies from PySCF's G₀W₀ (density-fitted, by analytic continuation), and with no level moved. Each estimates a band of the photoelectron spectrum, without spin–orbit coupling, though beyond about 20 eV a real band often breaks up into satellites. Levels that DFT puts deeper than 40 eV only keep DFT's energies, and are marked so. A level's make-up is Löwdin's, in the free atoms' orbitals.", "dipole_and_polarisability": "ωB97M-V without its VV10 term, in PySCF, with all electrons in x2c-TZVPPall and diffuse functions. The polarisability is the electronic part alone, from the dipole in small static fields."}, "checks_against_measurements": ["On 1 measured peak cross section of a transition metal's compound, BEB on Hartree–Fock's levels is off by 0.30 Å² (2.0%), but that is too few to judge. BEB on G₀W₀'s levels is off by 9.7%.", "The rates, and the cross sections away from the peak, aren't checked.", "On 23 measured first photoelectron bands of transition metals' compounds (mostly closed shells), G₀W₀ is off by a mean of 0.25 eV (2.6%) and at most 0.7 eV, which passes the limit of 5% that was set beforehand. Their deeper levels aren't checked.", "On 16 measured polarisabilities (of hydrides, halides, three metallocenes and OsO4), ωB97M-V is off by a mean of 0.31 Å³ (3.6%), which passes the limit of 6% that was set beforehand, as do its trends. It had no case like this one, so this counts as unchecked."], "vertical_ionisation_energy_eV": {"ωB97M-V": 9.88, "PBE0-D3(BJ)": 9.67, "r²SCAN-D4": 9.5, "B2GP-PLYP-D3(BJ)": 9.86, "CCSD(T)": 9.97}, "Hartree–Fock_orbitals_[binding_eV,kinetic_eV,electrons]": [[11.2, 39.6, 2, "moved to the ionisation energy"], [12.3, 24.0, 2], [12.9, 25.1, 4], [13.4, 23.4, 4], [13.6, 23.7, 2], [14.2, 31.7, 4], [14.7, 33.9, 4], [16.6, 38.4, 2], [17.0, 27.7, 2], [18.8, 35.6, 2], [25.2, 39.6, 2], [29.4, 16.1, 6], [32.4, 49.3, 2], [54.2, 66.3, 6], [84.6, 37.7, 2], [307.0, 435.9, 2], [424.1, 601.8, 2]], "BEB_cross_section_Å²": {"10 eV": 0.0134, "12 eV": 0.258, "15 eV": 1.67, "20 eV": 5.63, "30 eV": 11.1, "50 eV": 15.7, "70 eV": 16.7, "100 eV": 16.3, "200 eV": 13.0, "500 eV": 7.61, "1000 eV": 4.61}, "its_peak": {"eV": 75, "Å²": 16.7}, "BEB_rate_coefficient_for_Maxwellian_electrons_m³_per_s": {"kT = 2 eV": {"value": 2.5e-16, "with_the_methods'_highest_and_lowest_ionisation_energies": [2.5e-16, 2.8e-16]}, "kT = 3 eV": {"value": 2.5e-15, "with_the_methods'_highest_and_lowest_ionisation_energies": [2.5e-15, 2.7e-15]}, "kT = 5 eV": {"value": 1.9e-14, "with_the_methods'_highest_and_lowest_ionisation_energies": [1.9e-14, 2e-14]}, "kT = 10 eV": {"value": 1.1e-13, "with_the_methods'_highest_and_lowest_ionisation_energies": [1.1e-13, 1.1e-13]}}, "on_G₀W₀'s_levels": {"G₀W₀_levels_[binding_eV,kinetic_eV,electrons,make-up]": [[10.2, 41.5, 2, "53% N 2p, 29% Cl 3p"], [11.4, 24.4, 2, "99% Cl 3p"], [11.9, 24.7, 2, "93% Cl 3p"], [12.0, 27.3, 2, "76% Cl 3p"], [12.4, 24.8, 4, "86% Cl 3p"], [12.5, 26.3, 2, "83% Cl 3p"], [12.9, 34.6, 4, "80% Cl 3p"], [13.3, 34.3, 2, "35% Cl 3p, 20% N 2p"], [13.4, 38.4, 2, "58% Cl 3p"], [15.4, 38.5, 2, "37% C 2p, 35% N 2p"], [15.8, 28.3, 2, "51% C 2p, 27% H 1s"], [17.2, 36.4, 2, "42% N 2p, 27% C 2p"], [22.5, 40.9, 2, "34% H 1s, 30% C 2s"], [24.4, 16.3, 6, "91% Cl 3s"], [27.8, 49.9, 2, "49% N 2s"], [46.3, 65.1, 6, "98% Ti 3p", "DFT's"], [71.6, 37.0, 2, "97% Ti 3s", "DFT's"], [281.0, 435.5, 2, "99% C 1s", "DFT's"], [393.0, 601.4, 2, "100% N 1s", "DFT's"]], "BEB_cross_section_Å²": {"12 eV": 0.272, "15 eV": 2.71, "20 eV": 7.26, "30 eV": 13.4, "50 eV": 18.2, "70 eV": 19.1, "100 eV": 18.5, "200 eV": 14.6, "500 eV": 8.48, "1000 eV": 5.12}, "its_peak": {"eV": 72, "Å²": 19.1}, "BEB_rate_coefficient_for_Maxwellian_electrons_m³_per_s": {"kT = 2 eV": 3.6e-16, "kT = 3 eV": 3.5e-15, "kT = 5 eV": 2.5e-14, "kT = 10 eV": 1.3e-13}, "agreement": "Its first level, at 10.23 eV, is 4% above ωB97M-V's vertical ionisation energy. Its peak is 14% above that on Hartree–Fock's levels, and its rate at kT = 3 eV is 38% above theirs."}, "in_ωB97M-V": {"dipole_moment_D": 3.6, "mean_polarisability_Å³": 15.2}, "atoms_in_ωB97X-D3(BJ)_Å": "Ti 0.000 0.000 0.000; Cl -0.533 1.879 -0.967; Cl 0.708 0.253 2.061; Cl 1.483 -1.161 -1.126; C -1.545 -2.327 0.666; N -1.521 -0.994 0.075; H -0.547 -2.591 1.022; H -1.847 -3.075 -0.073; H -2.226 -2.362 1.521; H -2.410 -0.671 -0.284", "run_times": ["ωB97X-D3(BJ) relaxations of a neutral species, with its vibrations, and its single points in four functionals and with spin–orbit coupling, and its ions at that structure, its Hartree–Fock orbitals and its dipole in small fields, in PySCF (10 atoms): 753 s on 8 vCPUs (AMD EPYC).", "ωB97X-D3(BJ) single points of a neutral and its cation, with the neutral's Hartree–Fock orbitals and G0W0 levels, in PySCF (10 atoms): 172 s on 4 vCPUs (Intel Xeon)."]}